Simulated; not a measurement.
{"material": "amorphous Sn₅₅Ge₂₈Zn₁₇ oxide", "family": "amorphous oxide semiconductors", "design": {"base": "Sn", "second": "Zn", "second_percent": 17, "third": "Ge", "third_percent": 28, "fourth": null, "fourth_percent": 0}, "nominal_atomic_percent": {"Ge": 9.89, "O": 64.66, "Sn": 19.43, "Zn": 6.01}, "method": "One cell of this glass, which learned potentials quenched from the melt and DFT then relaxed. One cell's values scatter about the glass's. Springs kept the hot anions from pairing. So fast a quench leaves more disorder than a real glass has, and the composition may really crystallise or unmix. VASP then calculated the cells in r²SCAN+rVV10 at one k-point, without spin. A cell counts as relaxed if no force is over 0.15 eV/Å. A learned potential proposes how the ions follow a strain or a field, and directions in which it slides are pinned. That can leave one cell's modulus a fifth too high. The moduli are Voigt's averages, an upper bound. Neighbours are counted within 1.32 times the cation's usual distance to its three nearest anions, and their means are over the cations. The mean bond length averages each kind of bond's median. The formation energy is from the elements' crystals and molecules, whose runs had their own cutoff and k-meshes, with no correction. The electrons' responses are plain r²SCAN's. ε∞ is from our DFT code, by perturbation theory on a 3×3×3 mesh, with the cells as VASP had relaxed them. The ions' part of κ is VASP's, with Born charges from a finite field at one k-point. The spectrum is VASP's, of independent electrons on a 3×3×3 mesh, with the empty bands raised by HSE06's shift. Tauc's line is fitted where α is 30,000 to 200,000 per cm, and no gap is given where it ends well below the cells' lowest transitions. The index is at 633 nm, from our DFT code's ε∞, with that spectrum's dispersion.", "check_against_measurements": {"summary": "Against measurements on dense films and bulk glasses of oxides and oxynitrides, this method's mean error, and its root-mean-square error in a change, were: density 1% low and 5% (45 cases); Young's modulus 18% low and 21% (29 cases); index 1% high and 3% (34 cases); dielectric constant κ 3% low and 37% (76 cases); Tauc gap 13% low and 23% (31 cases, and 1 with no value). Over amorphous materials of all sorts, they were 1% high and 2% for 50 bond lengths, and 1% high and 13% for 53 coordination numbers. No formation energy or thermal conductivity was compared. Those cases had ε∞ from VASP's finite field at one k-point, so the index and κ with our DFT code's ε∞ haven't been compared with measurements.", "properties": {"density": {"bar": "met", "least_change_taken_as_resolved": "12%"}, "Young's modulus": {"bar": "missed, with an error in a change of 21% (23% among films), against a bar of 11% and 64% for predicting no change", "least_change_taken_as_resolved": "26%"}, "refractive index": {"bar": "missed, with an error in a change of 4.1% among films, against a bar of 3.5% and 19% for predicting no change", "least_change_taken_as_resolved": "7%"}, "dielectric constant κ": {"bar": "missed, with an error in a change of 37% (45% among films), against a bar of 15% and 90% for predicting no change", "least_change_taken_as_resolved": "57%"}, "mean bond length": {"bar": "missed, with an error in a change of 2.7% among films, against a bar of 2% and 22% for predicting no change", "least_change_taken_as_resolved": "4%"}, "mean coordination number": {"bar": "missed, with an error in a change of 13% (15% among films), against a bar of 10% and 69% for predicting no change", "least_change_taken_as_resolved": "17%"}}}, "atoms_in_the_cell": {"Ge": 10, "O": 66, "Sn": 20, "Zn": 6}, "density_g_per_cm3": 5.807, "youngs_modulus_gpa": 113.634, "mean_coordination": 5.25, "mean_bond_length_angstrom": 1.998, "formation_energy_ev_per_atom": -1.712, "static_dielectric_constant": 11.604, "refractive_index": 2.017, "bulk_modulus_gpa": 97.482, "shear_modulus_gpa": 43.514, "electronic_dielectric_constant": 3.901, "hse06_gap_between_levels_at_gamma_ev": 2.47, "failures": [], "structure_from_the_learned_potential": {"cubic_cell_side_angstrom": 10.945, "positions_angstrom": {"Ge": [[9.578, 9.018, 0.338], [4.953, 3.456, 7.237], [8.249, 6.521, 5.671], [9.948, 7.978, 8.164], [3.049, 8.787, 4.447], [7.338, 10.7, 5.202], [8.709, 3.437, 4.597], [1.068, 1.543, 6.163], [3.594, 9.167, 10.865], [0.638, 6.688, 4.253]], "O": [[3.497, 2.052, 4.432], [3.703, 10.123, 3.559], [2.178, 3.613, 0.125], [10.692, 10.24, 10.599], [2.267, 1.496, 7.568], [4.007, 1.696, 1.832], [1.136, 4.428, 8.633], [9.251, 9.647, 8.291], [8.938, 10.234, 4.65], [6.604, 3.475, 7.952], [4.176, 5.573, 0.368], [6.715, 0.931, 1.308], [9.132, 4.965, 5.599], [1.259, 0.564, 4.704], [10.036, 7.694, 10.004], [6.723, 8.572, 8.409], [9.504, 10.283, 1.849], [3.514, 1.436, 9.788], [0.854, 2.287, 2.299], [5.762, 0.281, 9.302], [6.576, 9.133, 5.476], [8.916, 3.422, 2.908], [1.607, 10.741, 1.81], [7.996, 3.724, 10.801], [2.142, 6.918, 9.301], [3.947, 7.026, 7.545], [6.14, 3.667, 2.698], [8.493, 1.351, 8.975], [0.388, 1.721, 9.765], [2.198, 7.403, 3.589], [1.225, 6.132, 0.926], [10.33, 6.174, 8.24], [2.828, 9.788, 9.357], [4.945, 6.61, 2.693], [2.715, 8.34, 1.113], [2.781, 4.653, 2.548], [1.971, 8.978, 5.801], [4.146, 9.639, 7.146], [4.705, 10.239, 0.731], [7.849, 9.283, 10.629], [7.385, 0.408, 6.846], [4.435, 7.869, 5.047], [0.941, 3.257, 5.939], [6.496, 6.534, 5.907], [10.641, 8.225, 4.316], [6.325, 0.768, 4.153], [4.682, 7.959, 10.136], [0.53, 8.813, 7.839], [10.536, 4.407, 0.06], [8.993, 7.704, 6.655], [9.43, 2.228, 5.619], [6.912, 9.084, 2.805], [6.023, 5.974, 9.112], [9.569, 7.777, 1.568], [10.882, 0.398, 6.886], [8.087, 7.03, 3.973], [5.475, 3.175, 0.087], [3.866, 4.074, 8.529], [9.505, 3.572, 8.047], [7.117, 3.116, 5.317], [4.89, 1.729, 6.915], [4.743, 4.174, 5.691], [0.865, 6.198, 5.916], [7.179, 6.465, 0.784], [9.382, 1.834, 0.761], [0.076, 5.344, 3.319]], "Sn": [[5.312, 2.741, 4.349], [0.899, 4.241, 1.759], [2.442, 8.396, 7.773], [3.043, 6.526, 1.827], [0.014, 4.685, 6.95], [7.613, 2.681, 1.532], [5.518, 8.102, 6.881], [2.533, 0.988, 3.087], [4.015, 0.415, 8.122], [3.994, 6.011, 9.359], [8.1, 2.319, 7.183], [10.928, 0.68, 1.203], [7.557, 10.455, 8.852], [5.072, 1.207, 0.146], [6.67, 7.584, 10.263], [9.644, 2.874, 9.984], [2.089, 2.788, 9.292], [6.094, 7.634, 3.899], [0.44, 5.983, 10.031], [9.014, 8.811, 3.165]], "Zn": [[0.071, 9.881, 5.522], [5.924, 5.328, 1.574], [10.862, 10.855, 8.747], [5.679, 10.598, 2.555], [3.805, 3.585, 1.187], [6.515, 4.227, 9.763]]}}, "structure_relaxed_by_dft": {"cubic_cell_side_angstrom": 10.916, "positions_angstrom": {"Ge": [[9.547, 8.991, 0.349], [4.946, 3.485, 7.204], [8.218, 6.479, 5.666], [9.891, 7.95, 8.145], [3.042, 8.767, 4.435], [7.319, 10.677, 5.189], [8.703, 3.422, 4.571], [1.067, 1.529, 6.131], [3.54, 9.163, 10.841], [0.644, 6.659, 4.264]], "O": [[3.487, 2.023, 4.451], [3.705, 10.094, 3.535], [2.18, 3.558, 0.168], [10.68, 10.189, 10.561], [2.267, 1.489, 7.539], [4.037, 1.689, 1.86], [1.147, 4.418, 8.629], [9.215, 9.628, 8.264], [8.924, 10.198, 4.65], [6.603, 3.506, 7.916], [4.159, 5.558, 0.364], [6.72, 0.915, 1.288], [9.134, 4.94, 5.589], [1.251, 0.541, 4.672], [9.976, 7.662, 9.986], [6.695, 8.567, 8.384], [9.521, 10.253, 1.861], [3.506, 1.425, 9.766], [0.847, 2.269, 2.312], [5.739, 0.282, 9.271], [6.55, 9.108, 5.461], [8.903, 3.423, 2.879], [1.674, 10.741, 1.709], [7.982, 3.737, 10.779], [2.107, 6.911, 9.281], [3.916, 7.0, 7.517], [6.128, 3.661, 2.683], [8.448, 1.367, 8.965], [0.397, 1.704, 9.767], [2.192, 7.378, 3.582], [1.224, 6.108, 0.931], [10.272, 6.142, 8.221], [2.783, 9.771, 9.318], [4.948, 6.616, 2.657], [2.684, 8.319, 1.13], [2.778, 4.638, 2.568], [1.965, 8.959, 5.791], [4.139, 9.62, 7.121], [4.691, 10.209, 0.719], [7.818, 9.281, 10.617], [7.354, 0.412, 6.836], [4.421, 7.835, 5.031], [0.927, 3.247, 5.91], [6.468, 6.493, 5.913], [10.613, 8.19, 4.313], [6.314, 0.784, 4.136], [4.639, 7.951, 10.105], [0.504, 8.781, 7.799], [10.509, 4.388, 0.064], [8.951, 7.688, 6.63], [9.393, 2.178, 5.58], [6.904, 9.066, 2.795], [5.997, 5.98, 9.075], [9.559, 7.735, 1.577], [10.845, 0.402, 6.878], [8.057, 6.993, 3.964], [5.47, 3.163, 0.076], [3.855, 4.068, 8.513], [9.502, 3.545, 8.012], [7.1, 3.141, 5.291], [4.904, 1.747, 6.899], [4.708, 4.194, 5.651], [0.89, 6.195, 5.936], [7.18, 6.465, 0.76], [9.354, 1.809, 0.753], [0.068, 5.31, 3.336]], "Sn": [[5.292, 2.733, 4.336], [0.894, 4.222, 1.771], [2.42, 8.373, 7.748], [3.038, 6.508, 1.832], [0.032, 4.674, 6.942], [7.599, 2.672, 1.52], [5.492, 8.071, 6.865], [2.528, 0.987, 3.071], [4.008, 0.427, 8.084], [3.962, 6.001, 9.331], [8.077, 2.319, 7.155], [0.011, 0.676, 1.162], [7.536, 10.441, 8.836], [5.065, 1.202, 0.144], [6.631, 7.588, 10.229], [9.618, 2.862, 9.954], [2.089, 2.775, 9.285], [6.083, 7.619, 3.891], [0.413, 5.98, 10.019], [8.998, 8.78, 3.164]], "Zn": [[0.029, 9.829, 5.54], [5.928, 5.317, 1.546], [10.856, 10.805, 8.722], [5.656, 10.572, 2.545], [3.821, 3.581, 1.213], [6.504, 4.238, 9.728]]}}, "run_times": ["r²SCAN response to a field in our DFT code, 4 runs (99 to 102 atoms): 29 to 37 s each on one H100."]}